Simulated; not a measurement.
{"formula": "Cs2CuAuF8", "space_group": "Immm", "property": "orbital make-up of the electronic states", "method": {"name": "r²SCAN+U (U = 3 eV on Cu), with Löwdin's projections of the states", "program": "our DFT code", "known_error": "In our tests on eleven compounds of Cr to Ni, VASP's U, which acts on other orbitals than our DFT code's, gave the d states 1 to 9 points more of the valence edge, in one made the lowest empty state another band's, and moved the d states' centre up by up to 0.4 eV and the anion's p down by up to 0.6 in the five where those were compared, while another choice of orbitals often changes a share by 10 to 60% of itself."}, "notes": ["Our DFT code projects the states on free atoms' orbitals, made orthogonal by Löwdin's method, and our own script averages over energy, so counts and shares are approximate.", "A shell's centre is the mean energy of the middle 80% of its filled states, over all its element's atoms, and its marks are the means around their 10% and 90% points. Its count includes its share of the bonds, so a formally empty shell has one too.", "What a shell has below the lowest energy that is counted, as in the 2s bands of N, O and F, is left out, so its count can be short.", "Energies are from the valence-band top, and states are counted down to −12 eV, or −17 for Cs 5p. A shell may have gaps between its marks, so its centre is a mean and needn't be a level. Weight in a distant band can pull a mark far out, and the centre too.", "The U lowers the filled states of the shell that it acts on and raises the empty ones, so these figures depend on its size.", "The shares of the highest filled and the lowest empty state are means over any states that are degenerate with them. Those within 0.3 eV can differ, since a flatter band nearby can outweigh that state.", "The rest of the states lies in shells that aren't named, such as most elements' outer s, or in no orbital, as between the atoms. Most metals' empty p shells aren't projected on, so their neighbours' counts and shares take in part of that weight.", "The empty d shell of Cs isn't projected on, so the other atoms' shares take in part of that weight.", "These states are calculated without spin–orbit coupling, which would split Au 5d and Cs 5p.", "The remaining notes are on the crystal's structure and ground state.", "r²SCAN+U puts Cu's and Ag's filled d levels too high, so such a compound's gap is typically 1 to 2 eV too narrow, and can close.", "With spin–orbit coupling a gap in r²SCAN+U is usually too narrow, so it needn't be nearer the real one than the gap without."], "values": {"filled_shells": {"Cs 5p": {"electrons_per_atom": 6.0, "centre_eV": -4.79, "lower_mark_eV": -5.5, "upper_mark_eV": -3.4}, "Cu 3d": {"electrons_per_atom": 8.9, "centre_eV": -3.83, "lower_mark_eV": -5.4, "upper_mark_eV": -1.2}, "Au 5d": {"electrons_per_atom": 8.6, "centre_eV": -2.5, "lower_mark_eV": -5.6, "upper_mark_eV": -0.1}, "F 2p": {"electrons_per_atom": 5.6, "centre_eV": -2.28, "lower_mark_eV": -5.0, "upper_mark_eV": -0.6}}, "shares_within_0.3_eV_of_the_valence_band_top_percent": {"F 2p": 56, "Au 5d": 41, "the rest": 2}, "shares_within_0.3_eV_of_the_conduction_band_bottom_percent": {"F 2p": 51, "Cu 3d": 45, "the rest": 4}, "shares_of_the_highest_filled_state_percent": {"F 2p": 56, "Au 5d": 41, "the rest": 3}, "shares_of_the_lowest_empty_state_percent": {"F 2p": 51, "Cu 3d": 46, "the rest": 3}}, "structure": {"cell": {"a": 5.322, "b": 6.442, "c": 12.495}, "sites": [["Cs", "4i", 0, 0, 0.2196], ["Cu", "2b", 0, 0.5, 0.5], ["Au", "2d", 0.5, 0, 0.5], ["F", "4g", 0, 0.2008, 0], ["F", "4j", 0.5, 0, 0.345], ["F", "8l", 0, 0.3093, 0.3993]], "relaxed_in": "r²SCAN+U (U = 3 eV on Cu)", "starting_structure": "a calculated one, made by putting other elements into a structure from the Materials Project or the Crystallography Open Database and relaxing it with the learned potential PET-OMat"}, "ground_state": {"method": "r²SCAN+U", "program": "our DFT code", "energy_above_hull_meV_per_atom": 35, "magnetic_order": "none"}, "notes_on_the_results": {"notes": ["The highest energy at which Cs 5p holds most of the states is −4.42 eV, with no empty range between that and the next filled states."]}, "run_times": {"this_property": ["Our DFT code, r²SCAN+U single point with density of states (12 atoms, 5×5×5 k-mesh, 12×12×12 k-mesh for the density of states): 43 s on 16 vCPUs (Intel Xeon)."]}}